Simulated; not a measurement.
{"formula": "Hf2N2Se", "space_group": "P-3m1", "property": "band gap", "method": {"name": "HSE06, without phonons or spin–orbit coupling, but for the values that name the coupling", "program": "dft", "known_error": "In our tests on 150 semiconductors to which it gave 1 to 4 eV, HSE06 missed the measured gap by 0.3 eV on average, and was up to about 1 eV too narrow in ionic ones."}, "notes": ["The change that spin–orbit coupling makes to the gap is from HSE06 made self-consistent with it.", "In our tests on 16 gaps under 4 eV, HSE06 with the coupling was 0.2 eV narrower than measured on average, and it can be 1 eV narrower in an ionic crystal."], "caution": "The crystal's structure or ground state is in some doubt; see the notes after the results.", "values": {"band_gap_eV": 1.45, "gap_type": "indirect", "valence_top_at": "Γ", "conduction_bottom_at": "K", "least_direct_gap_eV": 2.83, "least_direct_gap_at": "K", "band_gap_with_spin_orbit_eV": 1.28, "least_direct_gap_with_spin_orbit_eV": 2.84}, "structure": {"cell": {"a": 3.611, "c": 6.631}, "sites": [["Hf", "2d", "1/3", "2/3", 0.3049], ["N", "2d", "1/3", "2/3", 0.6308], ["Se", "1a", 0, 0, 0]], "relaxed_in": "r²SCAN", "starting_structure": "a calculated one from the Materials Project"}, "ground_state": {"method": "r²SCAN", "program": "dft", "energy_above_hull_meV_per_atom": 14, "band_gap_eV": 0.94, "band_gap_with_spin_orbit_eV": 0.86, "magnetic_order": "none"}, "notes_on_the_results": {"notes": ["The remaining notes are on the crystal's structure and ground state.", "The crystal lies 14 meV per atom above another structure of this formula, one built by analogy with a form of Zr₂N₂Se, in space group P6_3/mmc."]}, "run_times": {"this_property": ["HSE06 single point with band energies, 2 runs (5 atoms): 11 s (243 k-points, bands at 1 k-point) and 12 s (75 k-points, bands at 2 k-points) on 16 vCPUs.", "HSE06+SOC single point with band energies (5 atoms, 75 k-points, bands at 2 k-points): 1.7 min on 16 vCPUs (AMD EPYC).", "Together these used 34 vCPU-minutes."]}}